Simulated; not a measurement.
{"step": "Al(CH3CH(CH2)CH3)Cl2* → Al(CH3CH(CH2)CH3)Cl* + Cl*", "abbreviations": {"CH3CH(CH2)CH3": "isobutyl, C4H9"}, "face": "NiAl(100)", "about": "Part of a network of reactions for the thermal atomic layer deposition of NiAl on itself. The slab was cut from the crystal at rev-vdW-DF2's lattice (a = 2.881 Å), and is 8.6 Å thick, with its lowest 57% of atoms held and Al outermost. In rev-vdW-DF2 its surface energy is 26% above that of the lowest face that was tried, (110), at chemical potentials midway between those of the film's equilibria with its two neighbouring solids. In rev-vdW-DF2's tests of this slab with Cl, CO and an adatom, a finer k-mesh than the energies' moved an energy of adsorption by up to 0.02 eV (1.4%), a wider cell (where the site was the same) by 0.007 eV (0.4%), and more held layers by 0.03 eV (1.9%), where the percentages are of those energies' mean size.", "method": "Plane-wave PAW DFT in our DFT code. rev-vdW-DF2 made the structures and vibrations, from starts that learned potentials proposed, and r²SCAN+rVV10, optB88-vdW and RPBE are single points on those structures. optB88-vdW is close kin to rev-vdW-DF2, so their agreement shows little, and RPBE has no dispersion, so it binds large fragments too weakly. A star marks what is adsorbed. Each fragment is alone in its cell on a clean face, where a film that grows is crowded and rough. Energies are electronic, with no zero-point energy unless they say so. The slab is Al48Ni36, with its lowest 48 atoms held, in a cell of 1.00 nm² by 30 Å, with a dipole correction. Its k-mesh is 2×2 shifted for structures and 3×3 shifted for energies, which are extrapolated from a Gaussian smearing of 0.2 eV. Each energy had a search for lower electronic states. rev-vdW-DF2's also tested for a magnet, and the other methods have spin only where it found one. Wavenumbers are with the slab held still, so by the reduced mass the stretch of a bond to one of its atoms is too low, by up to about half where that atom is much the lighter. Reactants and products are each at their lowest found, and apart, from runs that aren't among those timed here. Free molecules and solids were relaxed in rev-vdW-DF2 too, in cells and meshes of their own, and each method has one cutoff for them and the slab. Atoms count as bonded within 1.22 times the sum of their covalent radii plus 0.1 Å, and hollows of different stacking aren't told apart.", "search": "The learned potential PET-MAD began 18 scans and 40 guesses with the bonds half made, and refined the lowest, which it also tried at 24 other places. Another learned potential climbed from 32 copies of the lowest tops. DFT tried 4 of the lowest paths, and a lower one may exist. Moves between sites and conformers are taken to be faster than the step. One calculator jumped between all these structures, which is the likely cause of any warning on its trajectory's energy.", "known_errors": ["Against 15 barriers of small molecules on Ru, Rh, Ir and NiAl, derived from measurements (three are those of functionals that match molecular beams, one of them RPBE), the mean absolute error was 0.41 eV (46% of the mean size) in rev-vdW-DF2, 0.50 (55%) in r²SCAN+rVV10, 0.35 (39%) in optB88-vdW and 0.16 (18%) in RPBE. On average rev-vdW-DF2 put the 7 from the gas 0.56 eV (77%) too low, the 5 splittings on the surface 0.29 eV (31%) too low and the 3 recombinations 0.28 eV (22%) too high. In rev-vdW-DF2, 29 differences between them of over 0.2 eV (0.87 on average) were 58% off, and 86% had the right sign. So rev-vdW-DF2 missed our pass mark (0.2 eV and 25%, with differences under 50% off and 85% right in sign). RPBE met it. Trends between faces are barely tested. No measured case had a halogen, a precursor or a large ligand, or was on Mo or a silicide.", "In all 26 whole reactions that were checked against tabulated enthalpies (of metal halides, carbonyls and RuO₄), all four methods put the way from the gaseous precursor to the film too far uphill, by a mean 1.6 to 1.9 eV a molecule (47% to 57% of the mean size). Their spread doesn't show this error, and how it's shared among the steps is unknown.", "A random 162 steps were searched again on PET-MAD alone, about three times as hard and from another seed. In rev-vdW-DF2 its top was over 0.1 eV lower (about 14% of a typical barrier) in 24, and that much higher in 11. Only 10 of the lower ones were converged saddles that lead to the products, and those were at most 0.5 eV lower.", "As a test of the program alone, VASP made r²SCAN+rVV10 single points on the same structures for 1099 steps of smaller fragments without spin. Its barriers differed from our DFT code's by a mean 0.004 eV (0.6% of their mean size), and by at most 0.03."], "outcome": "The top is a saddle that was converged on DFT's forces, with a negative curvature along its mode. DFT relaxations from its two sides gave the structures before and after it. Those could stop at 0.05 eV/Å, so either may be a shelf and no true minimum.", "top_above_the_reactants_eV": {"rev-vdW-DF2": 0.23, "r²SCAN+rVV10": 0.29, "optB88-vdW": 0.22, "RPBE": 0.19, "range": "0.10 eV, 43% of their mean size (0.07 eV without RPBE)"}, "top_above_the_free_molecule_eV": {"rev-vdW-DF2": -2.48, "r²SCAN+rVV10": -2.59, "optB88-vdW": -2.6, "RPBE": -1.4, "range": "1.20 eV, 53% of their mean size (0.12 eV without RPBE)", "signs": "agree"}, "reaction_energy_eV": {"rev-vdW-DF2": 0.03, "r²SCAN+rVV10": 0.06, "optB88-vdW": 0.07, "RPBE": -0.04, "range": "0.11 eV, of values near zero (0.04 eV without RPBE)", "signs": "differ, but only by RPBE's"}, "rates": {"about": "By transition-state theory, at kT/h over the highest in free energy of the top and the two sides, with no tunnelling, diffusion or count of equivalent paths. Where two fragments meet, a constant is per site, and is to be multiplied by both coverages. The adsorbate's atoms vibrate harmonically on a rigid slab, with imaginary modes and those under 50 cm⁻¹ raised to that, which understates the entropy of what is loosely bound.", "°C": [200, 300, 400], "forward": {"rev-vdW-DF2_zero_point_change_to_the_top_eV": -0.02, "rev-vdW-DF2_prefactor_over_the_top_at_300_°C_per_s": "9.8e+12", "log10_rate_constant_per_s": {"rev-vdW-DF2": [10.7, 11.1, 11.4], "r²SCAN+rVV10": [10.1, 10.6, 11.0], "optB88-vdW": [10.8, 11.2, 11.5], "RPBE": [11.1, 11.5, 11.7], "range": [1.0, 0.9, 0.7], "range_without_RPBE": [0.7, 0.6, 0.5]}}, "backward": {"rev-vdW-DF2_zero_point_change_to_the_top_eV": 0.0, "rev-vdW-DF2_prefactor_over_the_top_at_300_°C_per_s": "4.3e+12", "log10_rate_constant_per_s": {"rev-vdW-DF2": [10.6, 10.9, 11.2], "r²SCAN+rVV10": [10.2, 10.6, 10.9], "optB88-vdW": [11.0, 11.3, 11.5], "RPBE": [10.1, 10.6, 10.9], "range": [0.9, 0.7, 0.6], "range_without_RPBE": [0.8, 0.7, 0.6]}}, "from_the_gas": {"about": "Of an ideal gas that is trapped at every collision, and then either leaves or takes this step, on 15 sites a nm².", "collisions_per_site_and_s_at_10_Pa": [6500.0, 5900.0, 5400.0], "log10_chance_per_collision": {"rev-vdW-DF2": [0.0, 0.0, 0.0], "r²SCAN+rVV10": [0.0, 0.0, 0.0], "optB88-vdW": [0.0, 0.0, 0.0], "RPBE": [0.0, 0.0, 0.0], "range": [0.0, 0.0, 0.0], "range_without_RPBE": [0.0, 0.0, 0.0]}}}, "in_rev-vdW-DF2": {"apart": {"Al(CH3CH(CH2)CH3)Cl2*": "Al to 1 Al; Cl to 1 Al (×2)", "Al(CH3CH(CH2)CH3)Cl*": "Al to 2 Al; Cl to 1 Al", "Cl*": "Cl to 2 Al"}, "along_the_path": {"before": {"eV_against_the_top_on_the_structures_mesh": -0.24, "parting_Al1–Cl16_Å": 2.4, "bonded": "Al to 1 Al; Cl to 1 Al (×2)"}, "top": {"eV_against_the_top_on_the_structures_mesh": 0.0, "parting_Al1–Cl16_Å": 3.31, "bonded": "Al to 1 Al; Cl to 1 Al (×2)"}, "after": {"eV_against_the_top_on_the_structures_mesh": -0.12, "parting_Al1–Cl16_Å": 4.25, "bonded": "Al to 2 Al; Cl to 1 Al (×2)"}}, "at_the_top": {"bonds_to_the_slab_Å": {"Al1–Al(s)": [2.51], "Cl15–Al(s)": [2.35], "Cl16–Al(s)": [2.21]}, "own_bonds_Å": {"Al1–C2": 1.98, "C2–C5": 1.54, "C5–C7": 1.53, "C5–C11": 1.53, "Al1–Cl15": 2.36}, "bader_charge_e": -1.51, "bader_charges_e": {"Al1": 0.94, "C2": -0.68, "C5": 0.09, "C7": 0.01, "C11": 0.01, "Cl15": -0.9, "Cl16": -0.85}, "work_function_eV": {"clean": 4.22, "with_it": 4.2}, "largest_move_of_a_slab_atom_Å": 0.12, "wavenumbers_cm-1": "75i 36 41 53 59 66 77 84 109 152 193 208 246 270 275 295 343 366 485 605 631 790 897 942 948 993 1000 1153 1161 1178 1287 1311 1347 1364 1386 1421 1434 1436 1451 2872 2886 2898 2909 2949 2964 2970 2998 3000", "structure_Å": "Al1 0.00 0.00 2.39; C2 -0.48 0.02 4.30; H3 0.37 0.51 4.81; H4 -0.49 -1.03 4.66; C5 -1.80 0.72 4.67; H6 -1.91 0.69 5.77; C7 -3.01 -0.02 4.08; H8 -3.02 -1.08 4.38; H9 -2.98 0.02 2.98; H10 -3.96 0.44 4.40; C11 -1.80 2.19 4.24; H12 -2.72 2.70 4.55; H13 -0.94 2.73 4.66; H14 -1.74 2.27 3.14; Cl15 2.16 -0.96 2.36; Cl16 1.55 2.92 2.33; Al(s) -0.17 0.69 -0.02; Al(s) 2.28 -0.89 0.02; Al(s) 1.50 3.03 0.11"}}, "notes": ["No barrier was sought between the gas and its adsorbed state."], "run_times": ["a search for a fragment's poses with the learned potential PET-MAD (100 atoms): 961 s on 16 vCPUs (Intel Xeon).", "a search for a step's saddles with the learned potential PET-MAD (100 atoms): 1,070 s on 16 vCPUs (Intel Xeon).", "rev-vdW-DF2 search for a saddle and its ends in our DFT code, with the learned potential PET-MAD choosing the steps, 2 runs (100 atoms): 357 to 1,169 s each on 16 vCPUs (Intel Xeon).", "rev-vdW-DF2 relaxation of a slab in our DFT code (84 atoms): 53 s on 16 vCPUs (Intel Xeon).", "rev-vdW-DF2 single point on a slab in our DFT code, with a search for lower electronic states, 3 runs (84 to 100 atoms): 39 to 638 s each on 16 vCPUs (AMD EPYC, Intel Xeon).", "r²SCAN+rVV10 single point on a slab in our DFT code, with a search for lower electronic states, 2 runs (84 to 100 atoms): 397 to 488 s each on 16 vCPUs (Intel Xeon).", "optB88-vdW single point on a slab in our DFT code, with a search for lower electronic states, 2 runs (84 to 100 atoms): 50 to 180 s each on 16 vCPUs (AMD EPYC, Intel Xeon).", "RPBE single point on a slab in our DFT code, with a search for lower electronic states, 2 runs (84 to 100 atoms): 40 to 110 s each on 16 vCPUs (AMD EPYC, Intel Xeon).", "searches for saddles and their ends with a learned potential, and not DFT (100 atoms): 14 s on one shared H100.", "rev-vdW-DF2 force constants of an adsorbate by finite differences in our DFT code, 3 runs (100 atoms): 506 to 879 s each on 16 vCPUs (AMD EPYC, Intel Xeon)."]}